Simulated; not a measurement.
{"formula": "SrYSn6", "space_group": "P4/mmm", "property": "orbital make-up of the electronic states", "method": {"name": "r²SCAN, with Löwdin's projections of the states", "program": "our DFT code", "known_error": "In our tests on 61 crystals, our DFT code and VASP agreed within 0.05 eV on a centre and 1 point on a share nine times in ten, but another choice of orbitals often changes a share by 10 to 60% of itself, and typically moves a centre by 0.1 eV, or by 0.3 for an early metal's d and 0.7 for a metal's p."}, "notes": ["Our DFT code projects the states on free atoms' orbitals, made orthogonal by Löwdin's method, and our own script averages over energy, so counts and shares are approximate.", "A shell's centre is the mean energy of the middle 80% of its filled states, over all its element's atoms, and its marks are the means around their 10% and 90% points. Its count includes its share of the bonds, so a formally empty shell has one too.", "Energies are from the Fermi level, and states are counted down to −17 eV. A shell may have gaps between its marks, so its centre is a mean and needn't be a level. Weight in a distant band can pull a mark far out, and the centre too.", "Densities of states are of both spins, and are converged to about 5%, except beside narrow peaks and in dips. Those at the Fermi level are averaged over about 0.1 eV, so beside a steep edge they take in its tail.", "The rest of the states lies in shells that aren't named, such as most elements' outer s, or in no orbital, as between the atoms. Most metals' empty p shells aren't projected on, so their neighbours' counts and shares take in part of that weight.", "The empty d shell of Sr is projected on for the shares, and not for the counts.", "The d shells of Sr and Y are wide enough to take in part of the neighbours' states, so their weight in the filled states and at the Fermi level can be too high.", "These states are calculated without spin–orbit coupling, which would split Sn 5p.", "The remaining notes are on the crystal's structure and ground state.", "r²SCAN puts grey tin, the reference for Sn, about 0.1 eV per atom too far below white tin, the metal (against the real difference in Mehl et al., arXiv:2010.07168). So a metal's formation energy can be about 0.1 eV too high for each Sn atom, as our fit to measured intermetallics also finds, with a wide scatter. That changes its energy above the hull only where elemental Sn is a competing phase."], "values": {"filled_shells": {"Y 4d": {"electrons_per_atom": 2.2, "centre_eV": -2.84, "lower_mark_eV": -7.5, "upper_mark_eV": -0.6}, "Sn 5s": {"electrons_per_atom": 1.6, "centre_eV": -7.06, "lower_mark_eV": -9.8, "upper_mark_eV": -2.4}, "Sn 5p": {"electrons_per_atom": 2.6, "centre_eV": -2.96, "lower_mark_eV": -7.6, "upper_mark_eV": -0.8}}, "states_at_the_fermi_level_per_eV_per_atom": 0.4, "mean_states_per_eV_per_atom_in_ranges_from_the_fermi_level": {"−1.5 to 0 eV": 0.44, "−0.3 to 0 eV": 0.36, "0 to 0.3 eV": 0.56, "0 to 1.5 eV": 0.55}, "shares_at_the_fermi_level_percent": {"Sn 5p": 63, "Y 4d": 15, "Sn 5s": 12, "Sr 4d": 6, "the rest": 5}, "states_at_the_fermi_level_per_eV_per_atom_of_its_element": {"Sr 4d": 0.21, "Y 4d": 0.47, "Sn 5s": 0.062, "Sn 5p": 0.33}}, "structure": {"cell": {"a": 4.788, "c": 9.436}, "sites": [["Sr", "1a", 0, 0, 0], ["Y", "1b", 0, 0, 0.5], ["Sn", "1c", 0.5, 0.5, 0], ["Sn", "1d", 0.5, 0.5, 0.5], ["Sn", "4i", 0, 0.5, 0.2574]], "relaxed_in": "r²SCAN", "starting_structure": "a calculated one from the Alexandria database"}, "ground_state": {"method": "r²SCAN", "program": "our DFT code", "energy_above_hull_meV_per_atom": 72, "magnetic_order": "none"}, "notes_on_the_results": {"notes": ["Within 1.5 eV of the Fermi level the density of states, per eV and atom and averaged over about 0.1 eV, is highest (0.62) at +0.25 eV. Within 1.5 eV of the Fermi level it is lowest (0.24) at −0.40 eV."]}, "run_times": {"this_property": ["Our DFT code, r²SCAN single point with density of states, 2 runs (8 atoms, 256 k-points, 1,372-point k-mesh for the density of states): 14 to 17 s each on 16 vCPUs (AMD EPYC).", "Of these, the runs added for the analysis of the shells (methods run: r²SCAN) used 4.5 vCPU-minutes.", "Of these, the runs added for the analysis of the Fermi level (methods run: r²SCAN) used 3.7 vCPU-minutes.", "A calculation may also rest on runs that weren't added for it."]}}